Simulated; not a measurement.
{"formula": "NiP2O6", "space_group": "C2/c", "property": "lattice thermal conductivity", "of": {"temperature_K": 300}, "method": {"name": "the phonons' Boltzmann equation with three-phonon, four-phonon and isotope scattering but none by spins, and wave-like tunnelling between branches, on forces from r²SCAN+U", "program": "The DFT code, phono3py 4.13 and FourPhonon 1.3, with our own scripts for the force constants", "known_error": "In our test of r²SCAN near 300 K on 44 crystals that are bonded in three dimensions, it lay typically 13% above single crystals' measured values and 50% above polycrystals', and one in ten was off by a factor of 2. None of those was a metal or a magnet, or held hydrogen."}, "notes": ["The crystal is taken as perfectly ordered, and any mixing of its elements on one kind of site, as in a solid solution, would usually lower the conductivity, and greatly if their masses differ widely.", "The conductivity is a mean over directions, for the perfect lattice as it is at 0 K, whether or not that survives to this temperature.", "The force constants were fitted to the forces in 40 randomly displaced supercells, with Born charges found by perturbation theory with PBEsol+U, on the crystal as relaxed in that, with a U of 6.2 eV on Ni.", "The forces are those of the antiferromagnetic state that was calculated, at 0 K. Heat that the spins carry is left out, and so is their scattering of phonons. That scattering would lower the lattice's part, above all where the spins are disordered. In our test at 300 K, MnF₂, MnO and MnTe, and NiO and Fe₂O₃ with a U, came out at 0.7 to 1.4 times their measured conductivities, but Cr₂O₃ at 3.4 times.", "The strongest bonds set the cubic forces' share, which says little of a loosely held atom.", "The carriers' medians are weighted by the heat that each mode carries, and that of the free path needn't be the product of the other two. These medians follow whichever modes still carry the heat, so more scattering can raise them.", "The carriers' speed along a direction is only its part that way, and the figures that name no direction are of the mean.", "Branches are counted from the lowest at each wavevector.", "The phonons' mesh has 350 wavevectors, and a listed mode's share of the heat is that of all its equivalent wavevectors together. The modes nearest Γ also stand for the longer waves that the mesh misses, so their shares, and those of the lowest frequencies, depend on the mesh.", "Tunnelling between branches is in the conductivity, and is left out of the shares of the heat and of the medians.", "An element's sites are numbered in the order in which the structure lists them.", "The heat capacity and the diffusivity too are the vibrations' alone.", "Wavevectors q are in the reciprocal axes of the conventional cell.", "The remaining notes are on the crystal's structure and ground state.", "A crystal with this formula and space group has been made, but this one began from another, predicted structure, and needn't have the same arrangement of atoms.", "In our tests on oxides of divalent Mn or Ni, the gap in r²SCAN with a U was mostly too narrow, by up to 1.8 eV.", "r²SCAN+U can choose the wrong magnetic order, or give one to a crystal that really has none."], "values": {"conductivity_W_per_m_K": 8.0, "conductivity_by_axis_W_per_m_K": {"a": 6.5, "b": 6.0, "c": 12}, "principal_conductivities_W_per_m_K": [5.6, 6.0, 12], "isotopically_pure_conductivity_W_per_m_K": 8.0, "conductivity_in_100_nm_grains_W_per_m_K": 5.8, "conductivity_by_axis_within_one_100_nm_grain_W_per_m_K": {"a": 4.4, "b": 3.9, "c": 9.9}, "frequency_below_which_heat_is_carried_in_100_nm_grains_cm-1": {"50%": 120, "90%": 338}, "percent_of_heat_by_the_lowest_three_branches_in_100_nm_grains": 49, "lattice_thermal_diffusivity_mm2_per_s": 3.4, "isochoric_heat_capacity_MJ_per_m3_K": 2.34, "heat_carriers": {"median_free_path_nm": 22, "median_speed_km_per_s": 3.6, "median_lifetime_ps": 6.3, "percent_of_heat_capacity_that_carries_half_the_heat": 1.7}, "heat_carriers_along_the_best_direction": {"median_speed_km_per_s": 3.1, "median_lifetime_ps": 2.7, "percent_of_heat_capacity_that_carries_half_the_heat": 3.1}, "heat_carriers_along_the_worst_direction": {"median_speed_km_per_s": 2.4, "median_lifetime_ps": 15, "percent_of_heat_capacity_that_carries_half_the_heat": 0.32}, "frequency_below_which_heat_is_carried_cm-1": {"50%": 88, "90%": 304}, "percent_of_heat_by_frequency_cm-1": {"0 to 50": 24, "50 to 100": 33, "100 to 150": 12, "150 to 200": 6, "200 to 250": 10, "250 to 300": 5, "300 to 350": 4, "350 to 400": 1, "400 to 450": 1, "450 to 500": 1, "over 500": 4}, "percent_of_heat_by_branch": {"1": 25, "2": 21, "3": 16, "4": 2, "5": 2, "6": 3, "7 to 54": 31}, "modes_that_carry_the_most_heat": [{"branch": 1, "at": "q = (1/5, 1/5, 0)", "equivalent_wavevectors": 4, "frequency_cm-1": 39, "speed_km_per_s": 3.6, "lifetime_ps": 55, "percent_of_heat": 3.3}, {"branch": 3, "at": "q = (1/5, 0, 0)", "equivalent_wavevectors": 2, "frequency_cm-1": 50, "speed_km_per_s": 6.7, "lifetime_ps": 29, "percent_of_heat": 3.1}, {"branch": 3, "at": "q = (0, 1/5, 0)", "equivalent_wavevectors": 2, "frequency_cm-1": 49, "speed_km_per_s": 6.2, "lifetime_ps": 30, "percent_of_heat": 3.0}, {"branch": 2, "at": "q = (1/5, 1/5, 0)", "equivalent_wavevectors": 4, "frequency_cm-1": 42, "speed_km_per_s": 3.9, "lifetime_ps": 38, "percent_of_heat": 2.6}, {"branch": 1, "at": "q = (0, 0, 1/7)", "equivalent_wavevectors": 2, "frequency_cm-1": 39, "speed_km_per_s": 3.9, "lifetime_ps": 47, "percent_of_heat": 2.4}, {"branch": 1, "at": "q = (1/5, 0, 0)", "equivalent_wavevectors": 2, "frequency_cm-1": 27, "speed_km_per_s": 3.8, "lifetime_ps": 63, "percent_of_heat": 2.1}, {"branch": 3, "at": "q = (0, 1/5, 1/7)", "equivalent_wavevectors": 4, "frequency_cm-1": 87, "speed_km_per_s": 5.7, "lifetime_ps": 12, "percent_of_heat": 1.9}, {"branch": 2, "at": "q = (0, 0, 1/7)", "equivalent_wavevectors": 2, "frequency_cm-1": 40, "speed_km_per_s": 4.0, "lifetime_ps": 36, "percent_of_heat": 1.9}], "heat_capacity_weighted_anharmonic_linewidth_percent_of_frequency": 1.5, "cubic_forces_at_classical_thermal_displacements_percent_of_harmonic": 12, "four_phonon_percent_of_heat_carrying_phonons_scattering": 12, "tunnelling_percent_of_conductivity": 4}, "structure": {"cell": {"a": 9.63, "b": 8.739, "c": 4.994, "beta": 108.16}, "sites": [["Ni", "4e", 0, 0.1038, 0.25], ["P", "8f", 0.2114, 0.4086, 0.239], ["O", "8f", 0.1246, 0.0752, 0.6619], ["O", "8f", 0.1476, 0.2533, 0.1919], ["O", "8f", 0.1466, 0.495, 0.4566]], "relaxed_in": "r²SCAN+U (U = 2.4 eV on Ni)", "starting_structure": "a calculated one from the Alexandria database"}, "ground_state": {"method": "r²SCAN+U", "program": "dft", "energy_above_hull_meV_per_atom": 0, "magnetic_order": "antiferromagnetic"}, "notes_on_the_results": {"notes": ["The direction of the lowest principal value lies 3° from the normal to b and c.", "The conductivity would be 16% higher without four-phonon scattering, and 1% lower in the relaxation-time approximation.", "Our own correction for the longest sound waves, which phono3py's mesh samples poorly, gives 13% of the conductivity.", "The grains' walls are taken to scatter every phonon. The conductivity in grains includes 0.35 W/(m K) of tunnelling, which was calculated again with the walls' scattering added to the modes' widths. The values by axis within one grain include tunnelling.", "Tunnelling isn't calculated again for the mean values without four-phonon scattering and with one isotope of each element, but is held at 0.35 W/(m K).", "By the fitted force constants, the lowest optical mode at Γ is 110 cm⁻¹, with 80% of its kinetic energy on O (70% on O3) and 19% on P; and the lowest mode of the waves that double the cell, at the zone-boundary point q = (1, 0, 0), is 64 cm⁻¹, with 68% of its kinetic energy on O (37% on O2 and 25% on O3) and 31% on P. A mode can be low because its atoms are heavy, so these shares needn't show which atom is held most loosely.", "A separate calculation of its harmonic spectrum, by frozen waves, found no imaginary mode at its own wavevectors."]}, "run_times": {"this_property": ["Drawing of randomly displaced supercells: 4 s on 4 vCPUs (Intel Xeon).", "r²SCAN+U single point, 44 runs (spin-polarised): from 24 s (108 atoms, 3 k-points) to 3.6 min (180 atoms, 2×2×2 k-mesh) on 16 vCPUs, summing to 42 min.", "PBEsol+U single point (36 atoms, 24 k-points, spin-polarised): 18 s on 4 vCPUs (AMD EPYC).", "PBEsol+U single point (36 atoms, 108 k-points, spin-polarised): 19 s on 16 vCPUs (AMD EPYC).", "PBEsol+U relaxation (36 atoms, 24 k-points, spin-polarised, 8 steps): 16 s on 16 vCPUs (AMD EPYC).", "PBEsol+U single point with band energies, 2 runs (36 atoms, 108 k-points, spin-polarised): 21 s (bands at 16 k-points) and 38 s (bands at 68 k-points) on 16 vCPUs (AMD EPYC).", "PBEsol+U DFPT permittivity and Born charges with their ground state (36 atoms, 24 k-points, further k-points of its own for the field's response, spin-polarised): 59 s on 16 vCPUs (AMD EPYC).", "phono3py and FourPhonon, phonon Boltzmann transport with three-phonon scattering and randomly sampled four-phonon processes, after a fit of force constants to given forces (18 atoms, 350 three-phonon q-points): 5.1 min on 16 vCPUs (AMD EPYC).", "Together these used 13 vCPU-hours."]}}